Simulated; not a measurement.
{"formula": "La2MnRh3Sn4", "space_group": "P-4m2", "property": "orbital make-up of the electronic states", "method": {"name": "r²SCAN, with Löwdin's projections of the states", "program": "our DFT code", "known_error": "In our tests on 61 crystals, our DFT code and VASP agreed within 0.05 eV on a centre and 1 point on a share nine times in ten, but another choice of orbitals often changes a share by 10 to 60% of itself, and typically moves a centre by 0.1 eV, or by 0.3 for an early metal's d and 0.7 for a metal's p."}, "notes": ["Our DFT code projects the states on free atoms' orbitals, made orthogonal by Löwdin's method, and our own script averages over energy, so counts and shares are approximate.", "A shell's centre is the mean energy of the middle 80% of its filled states, over all its element's atoms, and its marks are the means around their 10% and 90% points. Its count includes its share of the bonds, so a formally empty shell has one too.", "Energies are from the Fermi level, and states are counted down to −12 eV, or −17 for La 5d, Sn 5s and Sn 5p. A shell may have gaps between its marks, so its centre is a mean and needn't be a level. Weight in a distant band can pull a mark far out, and the centre too.", "Densities of states are of both spins, and are converged to about 5%, except beside narrow peaks and in dips. Those at the Fermi level are averaged over about 0.1 eV, so beside a steep edge they take in its tail.", "The rest of the states lies in shells that aren't named, such as most elements' outer s, or in no orbital, as between the atoms. Most metals' empty p shells aren't projected on, so their neighbours' counts and shares take in part of that weight.", "The d shell of La is wide enough to take in part of the neighbours' states, so its weight in the filled states and at the Fermi level can be too high.", "The f shell of La is empty in the free atom, so its count is mixed in from other states, and its weight in the filled states and at the Fermi level depends much on the projection.", "These states are calculated without spin–orbit coupling, which would split Sn 5p.", "The remaining notes are on the crystal's structure and ground state.", "r²SCAN can give a metal moments that are too large, or that the real one lacks, and can choose the wrong order."], "values": {"filled_shells": {"La 5d": {"electrons_per_atom": 2.1, "centre_eV": -2.16, "lower_mark_eV": -6.5, "upper_mark_eV": -0.3}, "La 4f": {"electrons_per_atom": 0.2, "centre_eV": -1.51, "lower_mark_eV": -4.2, "upper_mark_eV": -0.2}, "Mn 3d": {"electrons_per_atom": 5.5, "centre_eV": -3.31, "lower_mark_eV": -4.1, "upper_mark_eV": -1.4}, "Rh 4d": {"electrons_per_atom": 8.5, "centre_eV": -2.25, "lower_mark_eV": -3.9, "upper_mark_eV": -0.9}, "Sn 5s": {"electrons_per_atom": 1.3, "centre_eV": -7.76, "lower_mark_eV": -9.3, "upper_mark_eV": -3.8}, "Sn 5p": {"electrons_per_atom": 2.8, "centre_eV": -2.82, "lower_mark_eV": -5.3, "upper_mark_eV": -0.5}}, "states_at_the_fermi_level_per_eV_per_atom": 0.59, "mean_states_per_eV_per_atom_in_ranges_from_the_fermi_level": {"−1.5 to 0 eV": 0.76, "−0.3 to 0 eV": 0.67, "0 to 0.3 eV": 0.55, "0 to 1.5 eV": 0.56}, "shares_at_the_fermi_level_percent": {"Rh 4d": 29, "Sn 5p": 29, "La 5d": 24, "Mn 3d": 7, "La 4f": 3, "Sn 5s": 2, "the rest": 6}, "states_at_the_fermi_level_per_eV_per_atom_of_its_element": {"La 5d": 0.7, "La 4f": 0.087, "Mn 3d": 0.41, "Rh 4d": 0.58, "Sn 5s": 0.029, "Sn 5p": 0.43}}, "structure": {"cell": {"a": 4.485, "c": 11.087}, "sites": [["La", "2g", 0, 0.5, 0.2543], ["Mn", "1a", 0, 0, 0], ["Rh", "1b", 0.5, 0.5, 0], ["Rh", "2g", 0, 0.5, 0.6271], ["Sn", "1c", 0.5, 0.5, 0.5], ["Sn", "1d", 0, 0, 0.5], ["Sn", "2g", 0, 0.5, 0.8627]], "relaxed_in": "r²SCAN", "starting_structure": "a calculated one from the Alexandria database"}, "ground_state": {"method": "r²SCAN", "program": "our DFT code", "energy_above_hull_meV_per_atom": 55, "magnetic_order": "antiferromagnetic"}, "notes_on_the_results": {"notes": ["Within 1.5 eV of the Fermi level the density of states, per eV and atom and averaged over about 0.1 eV, is highest (0.94) at the lower end of that range. Within 1.5 eV of the Fermi level it is lowest (0.45) at +0.70 eV."]}, "run_times": {"this_property": ["Our DFT code, r²SCAN single point with density of states (20 atoms, 200 k-points, 960-point k-mesh for the density of states, spin-polarised): 14 min on 16 vCPUs (Intel Xeon)."]}}